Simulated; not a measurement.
{"formula": "LiSr2CuN2", "space_group": "P4_2/mnm", "property": "refractive index and optical absorption", "method": {"name": "r²SCAN by independent particles, moved to HSE06's gap, without excitons, local fields, phonons or spin–orbit coupling", "program": "dft", "known_error": "In our tests on 54 crystals with direct gaps over 1.2 eV, it missed the refractive index measured below the gap by 3% on average, while Abbe numbers were about a quarter too high, and absorption near the edge was often only half the measured."}, "notes": ["The onsets share the error of HSE06's gap. In our tests on 80 compounds of Cu or Ag, HSE06 missed the measured gap by 0.35 eV on average, and was usually too narrow."], "caution": "Some of these results are doubtful; see the notes after them.", "structure": {"cell": {"a": 5.406, "c": 7.245}, "sites": [["Li", "2a", 0, 0, 0], ["Sr", "4d", 0, 0.5, 0.25], ["Cu", "2b", 0, 0, 0.5], ["N", "4f", 0.2551, 0.2551, 0]], "relaxed_in": "r²SCAN", "starting_structure": "a calculated one, made by putting other elements into a structure from the Materials Project or the Crystallography Open Database and relaxing it with the learned potential PET-OMat"}, "values": {"refractive_index_at_long_wavelengths": 2.48, "electronic_permittivity": 6.15, "refractive_index_at_589_nm": 2.81, "refractive_index_at_589_nm_by_polarisation": {"across c": 2.8, "along c": 2.84}, "birefringence_at_long_wavelengths": 0.06, "birefringence_at_589_nm": 0.038, "abbe_number": null, "onset_of_direct_absorption_at_1_per_μm_eV": 1.61, "onset_above_band_gap_eV": 0.29, "onset_of_direct_absorption_at_10_per_μm_eV": 2.52, "direct_absorption_at_589_nm_per_μm": 4.2, "efficiency_of_an_ideal_solar_cell_0.5_μm_thick_by_direct_absorption_percent": 23.3}, "ground_state": {"method": "r²SCAN", "program": "dft", "energy_above_hull_meV_per_atom": 0, "magnetic_order": "none"}, "notes_on_the_results": {"notes": ["Every transition is moved up by 0.78 eV, which makes the least direct gap 1.32 eV, as in HSE06. That is also its band gap.", "The transition across r²SCAN's least direct gap, at Γ, is forbidden or nearly so: its Kane energy 2|p|²/m is under 0.01 eV. The first transition at that point whose mean Kane energy is 1 eV or more lies 1.56 eV higher.", "Some polarisation reaches 1 per μm at 1.61 eV, and at 1.95 eV all of them do, a spread of 0.35 eV. By axis, it is first reached at 1.61 eV across c and 1.95 eV along c.", "Up to 8 eV, the mean ε₂, smoothed by 0.1 eV, has peaks of 6.6 at 3.5 eV and 6.7 at 5.3 eV.", "Light of 589 nm lies above the direct gap, so the index there is the real part of a complex one, which we haven't tested and which can change fast with the wavelength. The mean index rises by 0.2063 from 656 to 486 nm, for an Abbe number of 8.8, which doesn't count, since the crystal absorbs at or near those wavelengths.", "Sunlight (AM1.5G) offers 35.4 mA/cm² above the band gap of 1.32 eV, of which a film 500 nm thick on a mirror, with no reflection at its front, absorbs 24.9. With only the radiative loss of a perfect absorber with that gap, a film's efficiency would be 23.3%. That is as uncertain as the absorption near the edge.", "The shift exceeds the gap that it corrects, so the strength of the absorption near the edge is uncertain.", "The remaining notes are on the crystal's structure and ground state.", "At its size, the gap in r²SCAN is typically 20 to 40% too narrow, by our tests, and can be under half the real one."]}, "run_times": {"this_property": ["HSE06 single point (12 atoms, 64 k-points): 7 s on 16 vCPUs (AMD EPYC).", "r²SCAN single point with independent-particle optics (12 atoms, 150 k-points, 75-point k-mesh for the optics, 115 bands, k·p interpolation between the k-points): 55 s on 4 vCPUs (Intel Xeon).", "r²SCAN single point with independent-particle optics (12 atoms, 150 k-points, 1 k-point for the optics, 37 empty bands): 13 s on 4 vCPUs (Intel Xeon).", "Together these used 6.4 vCPU-minutes."]}}